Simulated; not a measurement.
{"formula": "TiVAl2", "space_group": "P4/mmm", "property": "orbital make-up of the electronic states", "method": {"name": "r²SCAN, with Löwdin's projections of the states", "program": "our DFT code", "known_error": "In our tests on 61 crystals, our DFT code and VASP agreed within 0.05 eV on a centre and 1 point on a share nine times in ten, but another choice of orbitals often changes a share by 10 to 60% of itself, and typically moves a centre by 0.1 eV, or by 0.3 for an early metal's d and 0.7 for a metal's p."}, "notes": ["Our DFT code projects the states on free atoms' orbitals, made orthogonal by Löwdin's method, and our own script averages over energy, so counts and shares are approximate.", "A shell's centre is the mean energy of the middle 80% of its filled states, over all its element's atoms, and its marks are the means around their 10% and 90% points. Its count includes its share of the bonds, so a formally empty shell has one too.", "Energies are from the Fermi level, and states are counted down to −17 eV. A shell may have gaps between its marks, so its centre is a mean and needn't be a level. Weight in a distant band can pull a mark far out, and the centre too.", "Densities of states are of both spins, and are converged to about 5%, except beside narrow peaks and in dips. Those at the Fermi level are averaged over about 0.1 eV, so beside a steep edge they take in its tail.", "The rest of the states lies in shells that aren't named, such as most elements' outer s, or in no orbital, as between the atoms. Most metals' empty p shells aren't projected on, so their neighbours' counts and shares take in part of that weight."], "caution": "The crystal's structure or ground state is in some doubt; see the notes after the results.", "structure": {"cell": {"a": 2.781, "c": 7.956}, "sites": [["Ti", "1a", 0, 0, 0], ["V", "1b", 0, 0, 0.5], ["Al", "2h", 0.5, 0.5, 0.2563]], "relaxed_in": "r²SCAN", "starting_structure": "a calculated one from the Materials Project"}, "values": {"filled_shells": {"Ti 3d": {"electrons_per_atom": 3.0, "centre_eV": -1.49, "lower_mark_eV": -3.9, "upper_mark_eV": -0.3}, "V 3d": {"electrons_per_atom": 4.0, "centre_eV": -1.87, "lower_mark_eV": -3.9, "upper_mark_eV": -0.6}, "Al 3p": {"electrons_per_atom": 2.4, "centre_eV": -3.37, "lower_mark_eV": -7.0, "upper_mark_eV": -1.2}}, "states_at_the_fermi_level_per_eV_per_atom": 0.49, "mean_states_per_eV_per_atom_in_ranges_from_the_fermi_level": {"−1.5 to 0 eV": 0.65, "−0.3 to 0 eV": 0.45, "0 to 0.3 eV": 0.63, "0 to 1.5 eV": 0.87}, "shares_at_the_fermi_level_percent": {"Ti 3d": 45, "V 3d": 31, "Al 3p": 15, "the rest": 9}, "states_at_the_fermi_level_per_eV_per_atom_of_its_element": {"Ti 3d": 0.88, "V 3d": 0.61, "Al 3p": 0.15}}, "ground_state": {"method": "r²SCAN", "program": "our DFT code", "energy_above_hull_meV_per_atom": 28, "magnetic_order": "antiferromagnetic"}, "notes_on_the_results": {"notes": ["Within 1.5 eV of the Fermi level the density of states, per eV and atom and averaged over about 0.1 eV, is highest (1.14) at +1.40 eV. Within 1.5 eV of the Fermi level it is lowest (0.45) at −0.30 eV.", "The remaining notes are on the crystal's structure and ground state.", "Only some starts reach its moments, and DFT often gives such a metal moments that the real one lacks, so this one's may not be real."]}, "run_times": {"this_property": ["Our DFT code, r²SCAN single point with density of states (8 atoms, 405 k-points, 2,601-point k-mesh for the density of states, spin-polarised): 21 s on 16 vCPUs (AMD EPYC)."]}}